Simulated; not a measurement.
{"formula": "La3P2Te", "space_group": "P-3m1", "property": "relaxed structure and formation energy", "method": {"name": "r²SCAN+rVV10", "program": "dft", "known_error": "On compounds with a large volume per atom in our tests, it missed measured formation enthalpies by 0.06 eV per atom and volumes by 1.7% on average. Its competing phases and elements may have used any of our builds. Put on one zero, their energies agreed within 0.13 meV per atom in nine of ten, but about one magnetic run in fifty ended in another state."}, "notes": ["A learned potential took the relaxation's first steps, and DFT finished it. No distortion of lower symmetry was looked for, except any that an order of spins or orbitals brings, so the crystal may be unstable against one.", "The values with spin–orbit coupling rest on a further run, with no atom moved. All the others leave it out.", "The hull is built from a list of measured and predicted phases of these elements, in the same method. Most of those were relaxed by a learned potential and then loosely by DFT, which in a few left the potential's cell as it was.", "The states at the Fermi level are averaged over about 0.1 eV.", "A label such as La1 counts that element's sites, in the structure's order.", "The formation energy is relative to double hcp La, black P (measured enthalpies usually start from red P or else from white P, which lies higher) and trigonal Te.", "Our list of phases has no other structure of this formula, so none was compared."], "structure": {"cell": {"a": 4.333, "c": 10.893}, "sites": [["La", "1a", 0, 0, 0], ["La", "2d", "1/3", "2/3", 0.3038], ["P", "2d", "1/3", "2/3", 0.8395], ["Te", "1b", 0, 0, 0.5]], "relaxed_in": "r²SCAN+rVV10", "before_relaxation": {"source": "a calculated one from the Open Quantum Materials Database", "space_group": "P-3m1", "cell": {"a": 4.331, "c": 10.914}, "sites": [["La", "1a", 0, 0, 0], ["La", "2d", "1/3", "2/3", 0.3029], ["P", "2d", "1/3", "2/3", 0.8402], ["Te", "1b", 0, 0, 0.5]]}}, "values": {"formation_energy_eV_per_atom": -1.9, "energy_above_hull_meV_per_atom": 0, "cohesive_energy_eV_per_atom": 5.61, "band_gap_eV": 0.0, "states_at_fermi_level_per_eV_per_atom": 0.26, "unenhanced_sommerfeld_coefficient_mJ_per_K2_per_mol_of_atoms": 0.62, "density_g_per_cm3": 5.68, "volume_Å3_per_atom": 29.52, "magnetic_order": "none", "formation_energy_with_spin_orbit_eV_per_atom": -1.9, "band_gap_with_spin_orbit_eV": 0.0, "states_at_fermi_level_with_spin_orbit_per_eV_per_atom": 0.26, "dimensions_of_bonding": 3, "is_polar": false, "nearest_neighbours_Å": {"La–P": 2.95, "La–Te": 3.29}, "neighbours": {"La1": "6 P at 3.05 Å [LaP₆ octahedron]", "La2": "3 P at 2.95 Å and 3 Te at 3.29 Å [LaP₃Te₃ octahedron, angles 82 to 95°]", "P": "6 La (3 at 2.95 and 3 at 3.05 Å)", "Te": "6 La at 3.29 Å"}, "lowest_mixture_of_other_formulas": [{"formula": "La4P3Te", "space_group": "P6_3/mmc", "share_of_atoms": 0.667, "formation_energy_eV_per_atom": -1.873, "structure_is_from": "Alexandria"}, {"formula": "La2PTe", "space_group": "R-3m", "share_of_atoms": 0.333, "formation_energy_eV_per_atom": -1.913, "structure_is_from": "Alexandria"}], "energy_above_that_mixture_meV_per_atom": -14}, "notes_on_the_results": {"notes": ["Through its 6 P, La1 shares edges with 12 La, and corners with 6 La (La–P–La 177°). Through its 3 P and 3 Te, La2 shares edges with 12 La, and corners with 6 La (La–P/Te–La 177 to 180°).", "The relaxed crystal is itself among the listed phases, one from OQMD.", "No lower state came from starting with parallel spins."]}, "run_times": {"relaxation_and_ground_state": ["The learned potential PET-MAD, first guess at the structure, which DFT may not use (6 atoms): 10 s on 4 vCPUs (AMD EPYC).", "r²SCAN+rVV10 single point, 5 runs (6 atoms): from 9 s (243 k-points, light settings) to 17 s (576 k-points) on 4 vCPUs (AMD EPYC), summing to 64 s.", "r²SCAN+rVV10 relaxation (6 atoms, 243 k-points, 5 steps): 10 s on 16 vCPUs (AMD EPYC).", "r²SCAN+rVV10 single point with band energies (6 atoms, 243 k-points, bands at 139 k-points): 9 s on 16 vCPUs (AMD EPYC).", "r²SCAN+rVV10 single point with density of states (6 atoms, 144 k-points, 1,152-point k-mesh for the density of states): 14 s on 4 vCPUs (AMD EPYC).", "r²SCAN+rVV10+SOC single point with density of states (6 atoms, 144 k-points, 1,152-point k-mesh for the density of states): 14 s on 16 vCPUs (AMD EPYC).", "Together these used 15 vCPU-minutes."]}}